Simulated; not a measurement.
{"formula": "SrCrRhP2", "space_group": "I-4m2", "property": "Bader charges", "method": {"name": "r²SCAN, with Bader's analysis of the density", "program": "our DFT code", "known_error": "In our tests on over 100 crystals, our DFT code's and VASP's mean charges of an element differed by 0.01 e in the median, and by about 0.3 e at most, in perchlorates, where our DFT code's match a calculation with all the electrons."}, "notes": ["A Bader charge is not an oxidation state: in a salt it's usually smaller, and in an alloy it also counts how the atoms share the space.", "Our own script averages the atoms' charges, and gives any maximum of the density on a bond between two like atoms of a non-metal or metalloid to those atoms.", "Electrons between the atoms, as in an electride, count as an atom's unless the density has a maximum there.", "The remaining notes are on the crystal's structure and ground state.", "r²SCAN can give a metal moments that are too large, or that the real one lacks, and can choose the wrong order."], "structure": {"cell": {"a": 3.954, "c": 11.845}, "sites": [["Sr", "2a", 0, 0, 0], ["Cr", "2c", 0, 0.5, 0.25], ["Rh", "2d", 0, 0.5, 0.75], ["P", "4e", 0, 0, 0.3567]], "relaxed_in": "r²SCAN", "starting_structure": "a calculated one from the Alexandria database"}, "values": {"mean_charges_e": {"Sr": 1.45, "Cr": 0.92, "Rh": -0.43, "P": -0.97}, "mean_basin_volumes_Å3": {"Sr": 18.6, "Cr": 11.2, "Rh": 18.3, "P": 22.2}}, "ground_state": {"method": "r²SCAN", "program": "our DFT code", "energy_above_hull_meV_per_atom": 0, "magnetic_order": "antiferromagnetic"}, "run_times": {"this_property": ["Our DFT code, r²SCAN single point with Bader charges (10 atoms, 486 k-points, spin-polarised): 19 s on 16 vCPUs (AMD EPYC)."]}}